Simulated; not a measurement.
{"formula": "AlPSe4", "space_group": "P-42c", "property": "Seebeck coefficient against doping and temperature", "of": {"carriers": "holes"}, "method": {"name": "Boltzmann equation at a constant relaxation time, on HSE06's bands with spin–orbit coupling, as our own script fitted them to its levels and r²SCAN's", "program": "The DFT code and BoltzTraP2 26.3.1", "known_error": "In our only tests with gaps over 1 eV in r²SCAN, on three oxides and TiCoSb, whose gaps reach 2.2 eV, it fell short of all 14 measured coefficients, typically by a third. Our checks add no k-points between the lines that a note describes, so a value can occasionally be off by several times what they show, above all where many bands cross near an edge, as in a supercell."}, "notes": ["Each mass is that of one parabolic band with as many holes and the same conductivity or Seebeck coefficient.", "The values without an axis are for grains of all orientations side by side.", "While one sign of carrier conducts, the coefficient depends on how the relaxation time changes with energy, and not on its length. The second set of values has scattering in proportion to the density of states, which in doped crystals missed measurements by more, nearly always falling short, and sometimes had the wrong sign.", "Doping only moves the Fermi level in the static crystal's bands, which is crude at 10²¹ per cm³. Phonon drag and polarons are left out, and whether the crystal can be so doped or so heated isn't calculated.", "The remaining notes are on the crystal's structure and ground state.", "The gap in r²SCAN+rVV10 is typically 20 to 30% too narrow, by our tests."], "structure": {"cell": {"a": 6.046, "c": 9.042}, "sites": [["Al", "2a", 0, 0, 0.25], ["P", "2b", 0.5, 0, 0.25], ["Se", "8n", 0.2048, 0.271, 0.6134]], "relaxed_in": "r²SCAN+rVV10", "starting_structure": "a guess, made by putting other elements into another crystal's structure, and relaxing or resizing it with learned potentials"}, "values": {"net_doping_per_cm3": [1e+18, 1e+19, 1e+20, 1e+21], "seebeck_coefficient_microvolt_per_K": {"300 K": [480, 285, 120, 63], "600 K": [605, 408, 226, 102], "900 K": [691, 493, 302, 143]}, "seebeck_coefficient_with_scattering_by_density_of_states_microvolt_per_K": {"300 K": [420, 226, 60, -45], "600 K": [518, 321, 133, -13], "900 K": [591, 393, 199, 33]}, "seebeck_coefficient_by_axis_microvolt_per_K": {"a": {"300 K": [476, 281, 113, 41], "600 K": [590, 393, 209, 86], "900 K": [676, 479, 287, 136]}, "c": {"300 K": [485, 291, 129, 82], "600 K": [624, 428, 246, 116], "900 K": [707, 510, 317, 149]}}, "conductivity_over_relaxation_time_1e18_per_ohm_m_s": {"300 K": [0.028, 0.27, 2.4, 12], "600 K": [0.018, 0.18, 1.6, 9.5], "900 K": [0.012, 0.12, 1.1, 7.7]}, "conductivity_over_relaxation_time_by_axis_1e18_per_ohm_m_s": {"a": {"300 K": [0.025, 0.25, 2.1, 8.2], "600 K": [0.016, 0.16, 1.4, 6.7], "900 K": [0.0094, 0.093, 0.87, 5.5]}, "c": {"300 K": [0.032, 0.32, 2.8, 19], "600 K": [0.024, 0.23, 2.2, 15], "900 K": [0.016, 0.16, 1.6, 12]}}, "fermi_level_below_the_valence_band_top_eV": {"300 K": [-0.08, -0.02, 0.07, 0.21], "600 K": [-0.23, -0.11, 0.02, 0.18], "900 K": [-0.43, -0.25, -0.07, 0.14]}, "conductivity_mass_in_electron_masses": {"300 K": [1.0, 1.0, 1.2, 2.4], "600 K": [1.5, 1.5, 1.7, 3.0], "900 K": [2.4, 2.4, 2.6, 3.6]}, "seebeck_mass_in_electron_masses": {"300 K": [0.9, 0.9, 0.97, 2.1], "600 K": [1.2, 1.2, 1.3, 1.8], "900 K": [1.5, 1.5, 1.6, 1.9]}, "highest_power_factor_over_relaxation_time_1e10_W_per_m_K2_s": {"300 K": 4.7, "600 K": 10, "900 K": 16}, "doping_at_that_power_factor_per_cm3": {"300 K": 9e+20, "600 K": 5e+20, "900 K": 7e+20}, "seebeck_coefficient_at_that_power_factor_microvolt_per_K": {"300 K": 64, "600 K": 130, "900 K": 161}, "with_a_coefficient_of_at_least_100_microvolt_per_K": {"highest_power_factor_over_relaxation_time_1e10_W_per_m_K2_s": {"300 K": 3.4}, "doping_at_that_power_factor_per_cm3": {"300 K": 7e+19}, "seebeck_coefficient_at_that_power_factor_microvolt_per_K": {"300 K": 138}}, "gap_of_these_bands_eV": 2.42}, "ground_state": {"method": "r²SCAN+rVV10", "program": "dft", "energy_above_hull_meV_per_atom": 0, "magnetic_order": "none"}, "notes_on_the_results": {"notes": ["The bands are r²SCAN's, corrected by a fit to HSE06's own levels at 36 k-points. Near the edges the fit misses a point that is left out of it by about 3 meV, on average.", "The bands have a gap of 2.42 eV, against a gap of 1.82 eV in r²SCAN with spin–orbit coupling.", "Within 0.3 eV of their top, the valence bands have maxima at M (one valley), at Γ (one valley, 0.20 eV lower), at X (2 valleys, in one spin–orbit branch, 0.20 eV lower) and at a point near k = (0.32, 0, 0) (4 valleys, in one spin–orbit branch, 0.21 eV lower). Here k is in the reciprocal axes of the conventional cell. Valleys with a barrier of under 15 meV between them count as one. Where the coupling parts the spins, a valley that is named for a point may lie beside it. Where two bands cross, the interpolation can make the crossing look like a valley.", "The sums count the calculated bands' states within 1.2 eV of the band edges, with BoltzTraP2's limit on the Fermi function's argument (fd._FD_XMAX) set to 60. For the second set, our script finds the mean squared velocity at each energy in bins of 0.005 meV, on up to eight randomly shifted k-meshes.", "BoltzTraP2 interpolated the bands from 233 k-points that symmetry leaves distinct, and misses further points near the edges by about 1 meV. The crystal's lattice planes lie up to 9.0 Å apart, so each k-point near a band edge was put on a line of 12 across the zone, at right angles to those planes. As a check, the sums were repeated with lines of half as many, and with a Fourier series that is smoother from one line to the next, each time with other random shifts. That changes the given tables of Seebeck coefficients and conductivities by 3% or less, with a coefficient's size taken as at least 86 μV/K and at most 500.", "The highest power factor is sought among the dopings of 10¹⁷ to 10²¹ per cm³ that give the coefficient the carriers' own sign, and leave the Fermi level within 0.5 eV of the gap. At 300 K its coefficient is under 100 μV/K in size, so the carriers' own conduction of heat would leave a poor thermoelectric."]}, "run_times": {"this_property": ["r²SCAN single point, 2 runs (12 atoms): 11 s (36 k-points) and 18 s (108 k-points) on 4 vCPUs (AMD EPYC).", "r²SCAN single point with band energies, 2 runs (12 atoms, 36 k-points): 24 s (bands at 12 k-points) and 41 s (bands at 42 k-points) on 4 vCPUs (AMD EPYC).", "r²SCAN+SOC single point with band energies, 5 runs (12 atoms, 36 k-points): from 10 s (bands at 4 k-points) to 37 s (bands at 64 k-points) on 16 vCPUs (AMD EPYC), summing to 96 s.", "Gaussian-process model of a hybrid's correction to the bands, 3 runs: 1 to 2 s each on 4 vCPUs (AMD EPYC), summing to 4 s.", "HSE06+SOC single point with band energies, 3 runs (12 atoms, 18 k-points, light settings): from 86 s (bands at 9 k-points) to 1.9 min (bands at 12 k-points) on 32 vCPUs (AMD EPYC), summing to 4.8 min.", "r²SCAN+SOC single point with band energies, 2 runs (12 atoms, 36 k-points, bands at 84 k-points): 87 to 91 s each on 16 vCPUs (Intel Xeon).", "BoltzTraP2, band interpolation and Boltzmann transport, 3 runs (12 atoms, 22 bands): from 22 s to 24 s (both of those: 233 irreducible k-points) on 4 vCPUs (AMD EPYC), summing to 69 s.", "BoltzTraP2, band interpolation and search for valleys (12 atoms, 22 bands, 71 irreducible k-points): 3 s on 4 vCPUs (AMD EPYC).", "Together these used 4.0 vCPU-hours."]}}